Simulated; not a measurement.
{"formula": "NiAuGa2Te4", "space_group": "I-4", "property": "magnetic ordering temperature, exchange couplings and magnons", "method": {"name": "r²SCAN linear response, with a classical Monte Carlo", "program": "The DFT code and UppASD 6.0.2"}, "notes": ["The spins are turned slightly, with all the electrons free to relax, and the energy is mapped on E = −Σ J e·e over pairs of unit vectors, so a positive J favours parallel spins.", "The model leaves out anisotropy, which can hold a collinear order against a small gain.", "The Curie–Weiss temperature is much rougher than an ordering temperature, and can have the wrong sign where couplings compete.", "A coupling's neighbours are the number of such pairs that an atom of its first site has, on average.", "The values leave out spin–orbit coupling.", "The remaining notes are on the crystal's structure and ground state.", "r²SCAN+rVV10 can give a metal moments that are too large, or that the real one lacks, and can choose the wrong order."], "caution": "Some of these results are doubtful; see the notes after them.", "values": {"neel_temperature_K": null, "mean_field_temperature_K": null, "curie_weiss_temperature_K": 0.49, "model_keeps_the_order": false, "magnon_bandwidth_meV": null, "mean_spins_with_what_they_induce_μB": {"Ni": 0.92}, "chief_couplings": [{"pair": "Ni–Ni", "distance_Å": 6.14, "neighbours": 4, "spins": "opposed", "J_meV": -0.78}, {"pair": "Ni–Ni", "distance_Å": 7.32, "neighbours": 8, "spins": "half opposed", "J_meV": -0.29}, {"pair": "Ni–Ni", "distance_Å": 8.69, "neighbours": 4, "spins": "parallel", "J_meV": 1.03}, {"pair": "Ni–Ni", "distance_Å": 11.36, "neighbours": 8, "spins": "half opposed", "J_meV": 0.2}, {"pair": "Ni–Ni", "distance_Å": 11.36, "neighbours": 8, "spins": "half opposed", "J_meV": 0.05}, {"pair": "Ni–Ni", "distance_Å": 11.79, "neighbours": 2, "spins": "parallel", "J_meV": -0.2}, {"pair": "Ni–Ni", "distance_Å": 13.73, "neighbours": 4, "spins": "opposed", "J_meV": -0.15}, {"pair": "Ni–Ni", "distance_Å": 13.73, "neighbours": 4, "spins": "opposed", "J_meV": -0.1}]}, "structure": {"cell": {"a": 6.142, "c": 11.793}, "sites": [["Ni", "2a", 0, 0, 0], ["Au", "2c", 0, 0.5, 0.25], ["Ga", "2b", 0, 0, 0.5], ["Ga", "2d", 0, 0.5, 0.75], ["Te", "8g", 0.2355, 0.2443, 0.8824]], "relaxed_in": "r²SCAN+rVV10", "starting_structure": "a calculated one from the Open Quantum Materials Database"}, "ground_state": {"method": "r²SCAN+rVV10", "program": "dft", "energy_above_hull_meV_per_atom": 90, "magnetic_order": "antiferromagnetic"}, "notes_on_the_results": {"notes": ["In this calculation it is a metal.", "All of one atom's couplings add up to: Ni +8.04 meV. In such a sum each counts as positive where it favours this order. The model fades them out between 12 and 24 Å, and each sum is of the faded ones, though the chief couplings are given whole. Pairs that the crystal's symmetry relates have different couplings in this order, which no Heisenberg model on a rigid lattice would give. The couplings are therefore averaged, and then add up to: Ni +7.80 meV. In the model, parallel spins lie 3.8 meV per spin above this order, with the structure held.", "Cooled in UppASD, the model ends in another collinear order, 0.86 meV per spin below this order. That gain is 18.1% of the cooled state's energy. In that state the Ni–Ni pairs at 7.32 Å that are opposed in this order have a mean cosine of 0.00, and the Ni–Ni pairs at 7.32 Å that are parallel in this order have a mean cosine of 0.00. That is for the averaged couplings. With those that were calculated, a small turn lowers this order's energy markedly, so a canted state or another order may lie lower.", "In a classical Monte Carlo (UppASD) the cooled state orders at 29 K, against 37 K in mean field. Since that state isn't the collinear order that was calculated, neither of its temperatures is given as a value. Couplings from small turns may not hold so far from the calculated order, so they suggest only that turning some spins would lower it. Moments this small change their size as they turn, which the model leaves out, so the temperatures may be wrong by a factor of two or more.", "The response is on a k-mesh of 216 points, with a smearing of 0.1 eV.", "A metal's distant couplings converge slowly. In our test on 142 metals of up to 16 atoms, by the force theorem, a k-mesh 1.5 times as fine, with the couplings faded out by 36 Å, changed the mean-field temperature by a median 1%. It changed those stiffnesses and magnon speeds that we would give as values by a median 3%, and one in ten by over 14%, and it reversed the order's stability against small turns in 9 of the metals."]}, "run_times": {"this_property": ["r²SCAN single point (16 atoms, 36 k-points, spin-polarised, light settings): 65 s on 4 vCPUs (Intel Xeon).", "r²SCAN single point with exchange couplings (16 atoms, 216 k-points, spin-polarised): 3.7 min on 60 vCPUs (Intel Xeon).", "UppASD, classical Heisenberg Monte Carlo temperature scan with the model's ground state (2 spins and 256 couplings per cell, supercells of some thousands of spins): 2.9 min on 2 vCPUs (Intel Xeon).", "Together these used 3.9 vCPU-hours."]}}